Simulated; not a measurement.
{"formula": "Li3N", "space_group": "P6/mmm", "property": "the elastic constants, and the bulk, shear and Young's moduli", "method": {"name": "small strains, starting from the crystal as relaxed in PBE+D3", "program": "our DFT code", "run_in": "PBE+D3", "as_run": ["Our DFT code strained the relaxed crystal, in PBE+D3."], "in_general": "The cell is strained slightly along each independent direction, its atoms are relaxed, and the elastic constants are read from the stresses, in the ground state's own method and magnetic order. The moduli are Hill's means for a dense polycrystal at 0 K. They say how a perfect crystal gives at first, and nothing of when it yields or breaks. Our DFT code, VASP or ABINIT gives the forces and stresses, and our own scripts fit the constants to them. Outside our DFT code they also relax the atoms, and they correct VASP's stress for its cutoff."}, "notes": ["Our DFT code strained the relaxed crystal, in PBE+D3."], "caution": "Some of these results are doubtful; see the notes after them.", "values": {"bulk_modulus_in_GPa": null, "shear_modulus_in_GPa": null, "Young's_modulus_in_GPa": null}, "structure": {"cell": {"a": 3.554, "c": 3.776}, "sites": [["Li", "1a", 0, 0, 0], ["Li", "2d", "1/3", "2/3", 0.5], ["N", "1b", 0, 0, 0.5]], "relaxed_in": "PBE+D3", "starting_structure": "a measured one from the Crystallography Open Database"}, "notes_on_the_results": {"notes": ["Stiffness: a strain of about 1% moves atoms by up to 0.20 Å, too far for the stresses to be taken as linear in it, so there are no reliable elastic constants. The crystal is very soft along that motion, or unstable. Atoms of the site Li2 move furthest, one of them roughly along c, under the strain ε₁ = −0.2%, ε₂ = −0.8%, ε₄ = −0.8%, ε₅ = +1.3%, ε₆ = −0.9% (x along a and y in the plane of a and b).", "A linear fit to the stresses all the same gives, in GPa, C₁₁ = 124, C₁₂ = 32.2, C₁₃ = 3.3, C₃₃ = 169, C₄₄ = 12.2 (atoms relaxed under strains of about 1%, x along a and y in the plane of a and b). Hill's mean of those gives a bulk modulus of 55.0 GPa and a shear modulus of 31.1 GPa. These numbers may be far off, and don't count as results."]}, "run_times": {"this_calculation": ["Our DFT code, PBE+D3 relaxation in a fixed cell for the elastic constants, 4 runs (4 atoms, 8×8×8 k-mesh): from 1 s (1 step) to 13 s (11 steps) on 4 vCPUs (Intel Xeon), summing to 28 s."]}}